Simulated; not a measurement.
{"formula": "La2Pt4Ga3P", "space_group": "P-4m2", "property": "Bader charges", "method": {"name": "r²SCAN, with Bader's analysis of the density", "program": "our DFT code", "known_error": "In our tests on over 100 crystals, our DFT code's and VASP's mean charges of an element differed by 0.01 e in the median, and by about 0.3 e at most, in perchlorates, where our DFT code's match a calculation with all the electrons."}, "notes": ["Sites are numbered by element in the order of the structure's list, and are given only where an element's atoms differ by 0.05 e or more.", "A Bader charge is not an oxidation state: in a salt it's usually smaller, and in an alloy it also counts how the atoms share the space.", "Our own script averages the atoms' charges, and gives any maximum of the density on a bond between two like atoms of a non-metal or metalloid to those atoms.", "Electrons between the atoms, as in an electride, count as an atom's unless the density has a maximum there.", "The values leave out spin–orbit coupling."], "structure": {"cell": {"a": 4.383, "c": 9.968}, "sites": [["La", "2g", 0, 0.5, 0.2577], ["Pt", "1a", 0, 0, 0], ["Pt", "1b", 0.5, 0.5, 0], ["Pt", "2g", 0, 0.5, 0.6167], ["Ga", "1c", 0.5, 0.5, 0.5], ["Ga", "2g", 0, 0.5, 0.8703], ["P", "1d", 0, 0, 0.5]], "relaxed_in": "r²SCAN", "starting_structure": "a calculated one from the Alexandria database"}, "values": {"mean_charges_e": {"La": 1.67, "Pt": -1.11, "Ga": 0.47, "P": -0.28}, "charges_of_unlike_sites_e": {"Pt1": -1.05, "Pt2": -1.04, "Pt3": -1.19}, "mean_basin_volumes_Å3": {"La": 20.9, "Pt": 23.1, "Ga": 13.7, "P": 16.4}}, "ground_state": {"method": "r²SCAN", "program": "our DFT code", "energy_above_hull_meV_per_atom": 63, "magnetic_order": "none"}, "run_times": {"this_property": ["Our DFT code, r²SCAN single point with Bader charges (10 atoms, 486 k-points): 34 s on 4 vCPUs (AMD EPYC)."]}}